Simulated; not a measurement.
{"material": "amorphous Zr₈₀Co₂₀", "nominal_atomic_percent": {"Co": 20.0, "Zr": 80.0}, "how_its_cells_were_made": "The learned potential PET-OMat-S 1.0 cooled 6 melts of about 100 atoms (starting temperature 1800 to 2100 K) at 14 to 44 K/ps, with its pressure corrected to DFT's, to 45% of their starting temperature, and then to 300 K in a few ps. VASP, in r²SCAN at one k-point, with collinear spin from a ferromagnetic start, then relaxed each glass's atoms and volume at 0 K. So fast a quench leaves more disorder than a real glass has, and the composition may really crystallise or unmix.", "cell": "Number 5 of 6. One cell's values scatter about the glass's.", "atoms_in_the_cell": {"Co": 20, "Zr": 80}, "structure": {"method": "A learned potential's quench, relaxed in r²SCAN by VASP.", "cubic_cell_side_angstrom": 12.702, "positions_angstrom": {"Co": [[2.91, 4.89, 4.49], [11.51, 8.14, 10.97], [6.3, 1.36, 2.15], [8.24, 6.86, 5.14], [11.58, 4.46, 4.21], [10.39, 9.26, 1.87], [5.16, 4.49, 12.53], [11.11, 0.76, 1.57], [9.02, 3.99, 0.9], [2.85, 1.68, 11.0], [4.64, 8.51, 1.39], [0.82, 5.5, 0.75], [10.6, 1.71, 9.12], [8.58, 1.19, 7.53], [9.16, 5.31, 8.95], [12.48, 3.99, 11.5], [4.57, 3.03, 3.37], [5.21, 3.68, 7.58], [0.7, 6.03, 8.06], [2.7, 10.87, 4.14]], "Zr": [[0.16, 9.54, 8.21], [3.53, 5.84, 6.82], [2.34, 7.53, 0.7], [7.17, 1.73, 12.43], [0.71, 7.32, 6.01], [4.29, 0.4, 3.32], [0.36, 1.84, 10.23], [8.97, 6.52, 1.26], [5.12, 9.94, 3.48], [10.55, 11.22, 3.35], [7.52, 10.97, 7.77], [2.28, 12.31, 12.18], [11.54, 4.1, 8.86], [10.59, 5.48, 11.55], [7.09, 10.36, 10.91], [11.44, 4.23, 1.65], [3.89, 5.26, 1.86], [2.16, 4.32, 9.02], [3.76, 2.75, 5.82], [7.72, 9.46, 1.56], [4.35, 10.98, 8.57], [0.46, 1.66, 0.73], [0.43, 1.48, 7.08], [5.57, 8.13, 6.05], [2.6, 7.94, 8.86], [7.39, 12.07, 3.16], [2.8, 9.53, 6.25], [5.54, 11.68, 0.74], [8.26, 7.56, 7.4], [9.71, 9.8, 9.2], [0.94, 9.59, 11.24], [6.68, 3.97, 1.97], [3.23, 1.47, 8.54], [0.71, 6.43, 10.82], [8.69, 0.06, 10.11], [5.72, 8.48, 9.07], [5.0, 3.13, 10.4], [12.0, 7.62, 0.89], [3.39, 7.52, 3.92], [6.14, 1.17, 7.83], [0.8, 5.95, 3.26], [6.05, 5.62, 8.9], [1.17, 12.52, 3.15], [10.69, 9.26, 6.19], [2.76, 12.53, 6.04], [7.56, 4.71, 11.69], [0.74, 4.16, 5.99], [6.82, 2.08, 4.78], [2.2, 3.87, 12.14], [8.37, 2.95, 9.44], [1.51, 11.93, 9.11], [11.92, 1.85, 3.96], [8.91, 4.63, 3.97], [10.52, 7.51, 3.7], [12.26, 11.06, 0.99], [6.56, 7.15, 3.15], [8.06, 9.52, 4.72], [5.61, 11.43, 5.81], [5.62, 5.05, 4.84], [4.14, 9.59, 11.5], [3.93, 6.26, 11.06], [4.23, 2.09, 0.69], [9.14, 12.13, 0.5], [9.11, 1.92, 2.54], [12.63, 11.47, 5.7], [2.73, 10.29, 1.59], [0.55, 9.29, 3.59], [6.16, 7.31, 12.66], [10.3, 2.2, 12.0], [9.87, 9.45, 12.14], [11.6, 11.98, 11.03], [10.31, 2.7, 6.37], [7.8, 4.37, 6.87], [9.16, 12.7, 5.49], [10.68, 5.77, 6.19], [8.34, 7.32, 10.48], [11.12, 7.19, 8.72], [2.0, 3.0, 3.03], [5.13, 0.09, 10.74], [10.95, 12.32, 8.0]]}}, "density": {"method": "The volume that VASP's r²SCAN gave after the learned potential's quench.", "known_error": "Against 31 measured amorphous metals it was 3% high on average, and its root-mean-square error in a change was 9%.", "g_per_cm3": 6.87}}